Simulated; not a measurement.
{"material": "amorphous SiO₂/largely crystalline HfO₂ with an oxide layer of 75% Lu and 25% Gd", "family": "dipole layers between amorphous silica and largely crystalline hafnia", "design": {"dopant": "Lu", "codopant": "Gd", "share": 25}, "added_cations_1e14_per_cm2": {"Gd": 1.81, "Lu": 5.44}, "method": "Learned potentials made this structure. NEP89 quenched the two films, and PET-MAD relaxed them, and then, with every mass set to 25 u, melted the middle of the stack at 5000 K, held it at 3200 K for 4.5 ps, cooled it to 1400 K in 9 ps and then to 100 K, and relaxed it. r²SCAN in VASP at 420 eV (PAW, Γ point, dipole correction) then relaxed it for up to 12 steps, towards 0.12 eV/Å. Atoms tagged 0 stayed where the potentials put them, and those tagged 2 moved as one body. A threshold shift is the vacuum step of a blank, which is the same stack with a layer of HfO₂, less this stack's. The learned potential is poor for open 4f shells, so it melted Y in place of Gd, and only the DFT relaxation tells the two apart. There Gd is trivalent, with its 4f electrons held in the core, so their levels are left out of the gap. Our DFT code has no PAW file of Eu, Gd or Yb with 4f in the core, so VASP calculated these cells. The undoped ones are our DFT code's.", "check_against_measurements": "This method missed its check: for six elements, differences between mean shifts were 0.32 V off, where 0.25 was allowed and predicting no change gives 0.44. That supports a large change's direction, and not its size. The other quantities are unchecked. Measured with Gd alone, in other stacks: about −0.35 V from a cap of unknown dose, though +0.11 V without the gate's silicon overlayer (Caraveo-Frescas et al., Applied Physics Letters, 2012). No measured shift was compared for Lu.", "limits": "There is no silicon channel, gate metal or fixed charge, and the layer was put at the interface by hand. The potentials have no explicit long-range electrostatics. PET-MAD's energies favour large dipoles more than r²SCAN's do, so it probably exaggerates differences between layers. The slab's free faces can set its gap. The melt's height is fixed by an assumed volume for each oxide, which the added thickness mostly repeats.", "note": "This is one small glass. Its step scatters from glass to glass by 0.6 to 1.2 V, depending on the layer, so only the mean of many is a prediction. A state's shares are of its weight inside VASP's PAW spheres, and another division would give other shares.", "zero_of_the_shifts": "The blank only adds HfO₂ to HfO₂, which should shift nothing, yet its vacuum step lies 0.26 ± 0.05 V from that of the stack with no layer, for an unknown cause. So the zero of these shifts is unsure by about that much, and those from the blank were mostly more negative than the measured ones.", "threshold_shift_of_all_cells_V": {"mean": -0.373, "standard_error": 0.072, "cells": 128, "mean_from_the_stack_with_no_layer": -0.108}, "r2SCAN": {"vacuum_step_hafnia_less_silica_eV": -0.784, "slab_gap_eV": 4.267, "highest_filled_state_shares": {"Si": 0.0, "O": 0.94, "Hf": 0.06, "Lu": 0.0, "Gd": 0.0}, "lowest_empty_state_shares": {"Si": 0.01, "O": 0.21, "Hf": 0.62, "Lu": 0.12, "Gd": 0.03}, "threshold_shift_V": -1.238, "largest_force_left_eV_per_angstrom": 0.272, "dopants": {"Gd": {"effective_coordination_number": 5.1, "oxygen_bond_angstrom": 2.3, "share_of_its_oxygens_on_Si": 0.64, "share_of_its_oxygens_on_Hf": 0.55}, "Lu": {"effective_coordination_number": 5.13, "oxygen_bond_angstrom": 2.196, "share_of_its_oxygens_on_Si": 0.61, "share_of_its_oxygens_on_Hf": 0.39}}, "Si_O_Si_bridges": 38, "oxygens_on_one_Si": 20, "O_O_bonds": 0}, "structure_from_the_learned_potentials": {"cell_angstrom": [10.5, 10.5, 29.0], "elements": "Si O Si O Si O Si Si O O O Si O Si O O O Si O O O O Si O Si O O O O Si O O O O O O Si Si Si Si Si O O O O O Si O O O O O O O O O Si O O O Si Si O O O Si O Si O O Si Si O O Hf Hf O O Hf O Hf O O O O Hf Hf O Hf O Hf O O Hf O O O O O Hf O Hf O O O O Hf O O O O Hf O O Hf O O Hf Hf O O Hf O Hf Hf O Hf O O O Hf O O O Hf O O O O O O Hf Hf O O O O Lu O O Gd O O Lu Lu Gd O O O Lu Lu O Lu O", "tags": "01010000111111011111110110011001001011101000011110000010000101001101001012122112212112211222111221112121111122121111221112221212122122122212122211111111111111111111", "positions_angstrom": [[3.743, 9.258, 7.18], [5.407, 3.77, 10.619], [0.996, 9.025, 6.338], [2.986, 4.345, 9.784], [5.669, 6.847, 7.346], [3.729, 0.395, 7.393], [1.188, 6.043, 6.019], [9.689, 3.949, 5.787], [8.847, 10.265, 9.902], [0.633, 8.891, 10.373], [6.436, 2.472, 15.932], [8.712, 1.155, 9.178], [2.644, 10.056, 14.773], [2.378, 9.392, 13.289], [6.398, 7.084, 8.771], [9.787, 3.736, 12.162], [2.136, 2.666, 13.064], [10.26, 3.025, 16.088], [0.175, 4.416, 9.774], [8.557, 7.882, 10.581], [3.992, 4.63, 16.037], [0.763, 1.97, 10.986], [3.985, 4.706, 6.14], [2.106, 0.123, 12.224], [2.209, 1.696, 11.799], [5.349, 4.508, 5.214], [6.988, 3.467, 7.048], [8.883, 2.406, 10.191], [3.427, 1.95, 10.746], [10.188, 5.199, 8.453], [9.614, 4.097, 7.415], [2.144, 5.376, 12.139], [8.946, 6.193, 8.737], [3.477, 3.138, 6.378], [4.37, 6.199, 10.919], [4.702, 2.614, 8.46], [5.615, 5.23, 11.33], [7.53, 6.798, 15.019], [4.109, 3.157, 9.874], [4.295, 1.884, 7.076], [10.2, 3.198, 10.715], [2.595, 9.152, 6.03], [4.532, 5.652, 7.39], [8.241, 4.316, 5.082], [0.747, 9.041, 7.949], [1.19, 8.295, 13.365], [5.06, 1.665, 15.408], [3.821, 8.666, 13.077], [8.884, 6.701, 14.043], [8.18, 1.117, 6.044], [0.695, 7.567, 5.672], [9.844, 1.242, 8.053], [0.072, 10.287, 5.85], [0.232, 5.026, 5.201], [1.958, 6.86, 9.86], [2.716, 5.594, 5.615], [6.854, 4.629, 5.896], [5.634, 1.477, 6.263], [7.288, 1.22, 8.454], [5.53, 4.908, 12.918], [9.772, 1.103, 6.402], [9.571, 9.166, 10.818], [5.046, 8.304, 6.843], [3.22, 8.6, 8.573], [7.082, 5.786, 10.851], [7.735, 6.766, 9.709], [6.85, 6.189, 6.406], [1.659, 8.341, 9.191], [0.929, 5.877, 7.63], [10.278, 2.436, 5.603], [2.806, 5.731, 10.687], [7.044, 1.832, 6.958], [4.84, 9.84, 18.264], [3.127, 3.056, 21.905], [4.697, 8.857, 14.834], [1.878, 6.548, 23.492], [5.981, 4.802, 23.916], [7.454, 5.622, 18.513], [1.017, 10.094, 19.955], [0.731, 4.798, 23.918], [1.878, 3.05, 23.492], [9.645, 3.442, 14.658], [8.376, 3.049, 21.906], [3.894, 1.505, 16.485], [10.449, 4.345, 17.078], [9.79, 8.298, 22.388], [7.128, 3.05, 23.492], [2.213, 0.461, 18.563], [3.768, 1.756, 18.474], [0.734, 8.298, 23.912], [4.54, 8.302, 22.387], [5.655, 10.052, 22.102], [2.224, 6.219, 18.249], [2.214, 4.643, 16.974], [9.203, 2.035, 16.875], [0.733, 1.3, 23.915], [8.375, 6.553, 21.905], [7.332, 1.009, 19.98], [10.021, 6.787, 18.366], [3.797, 8.025, 18.323], [3.174, 4.804, 23.864], [6.345, 6.615, 19.926], [0.404, 6.546, 22.102], [8.017, 7.733, 16.266], [4.838, 1.376, 20.245], [7.808, 10.315, 17.674], [6.225, 9.854, 19.629], [2.223, 8.417, 19.565], [0.406, 3.05, 22.101], [3.124, 10.049, 21.904], [9.503, 9.777, 12.319], [9.791, 4.798, 22.389], [10.353, 5.005, 20.23], [5.512, 2.993, 18.345], [8.921, 1.223, 18.777], [7.476, 8.289, 19.348], [8.425, 1.304, 23.863], [1.877, 10.048, 23.489], [9.101, 8.511, 17.734], [1.219, 2.371, 16.12], [10.24, 1.209, 20.295], [9.791, 1.301, 22.388], [5.982, 1.3, 23.917], [7.126, 6.551, 23.491], [6.428, 2.897, 20.079], [3.175, 8.3, 23.862], [0.947, 6.77, 19.81], [3.175, 1.302, 23.857], [5.006, 8.222, 20.274], [8.422, 4.801, 23.86], [4.54, 4.802, 22.388], [5.671, 4.768, 20.427], [8.426, 8.301, 23.864], [8.375, 10.052, 21.906], [9.254, 4.866, 18.616], [5.654, 3.051, 22.103], [3.125, 6.551, 21.905], [5.983, 8.303, 23.914], [2.697, 3.364, 18.393], [0.402, 10.049, 22.102], [3.747, 8.099, 16.366], [4.543, 1.3, 22.386], [7.129, 10.051, 23.493], [5.654, 6.552, 22.1], [10.291, 10.168, 18.329], [9.86, 0.352, 14.811], [6.259, 7.658, 14.458], [7.84, 0.786, 15.63], [4.79, 2.569, 14.096], [10.312, 8.397, 20.314], [1.282, 0.165, 16.383], [1.651, 4.989, 14.969], [10.5, 8.758, 16.276], [6.823, 3.555, 14.03], [3.374, 4.253, 13.835], [0.187, 5.25, 13.478], [8.27, 3.17, 19.101], [5.079, 6.493, 18.346], [5.676, 0.144, 15.114], [5.776, 4.771, 17.174], [9.7, 1.535, 13.078], [7.75, 1.701, 13.611], [9.884, 8.7, 14.228], [7.08, 5.28, 15.457]]}, "structure_after_r2SCAN": {"cell_angstrom": [10.5, 10.5, 29.0], "elements": "Si O Si O Si O Si Si O O O Si O Si O O O Si O O O O Si O Si O O O O Si O O O O O O Si Si Si Si Si O O O O O Si O O O O O O O O O Si O O O Si Si O O O Si O Si O O Si Si O O Hf Hf O O Hf O Hf O O O O Hf Hf O Hf O Hf O O Hf O O O O O Hf O Hf O O O O Hf O O O O Hf O O Hf O O Hf Hf O O Hf O Hf Hf O Hf O O O Hf O O O Hf O O O O O O Hf Hf O O O O Lu O O Gd O O Lu Lu Gd O O O Lu Lu O Lu O", "tags": "01010000111111011111110110011001001011101000011110000010000101001101001012122112212112211222111221112121111122121111221112221212122122122212122211111111111111111111", "positions_angstrom": [[3.743, 9.258, 7.18], [5.498, 3.878, 10.55], [0.996, 9.025, 6.338], [3.076, 4.461, 9.713], [5.669, 6.847, 7.346], [3.729, 0.395, 7.393], [1.188, 6.043, 6.019], [9.689, 3.949, 5.787], [8.895, 10.453, 10.083], [0.652, 8.956, 10.363], [6.82, 2.599, 15.839], [8.717, 1.238, 9.198], [3.218, 10.23, 14.598], [2.815, 9.508, 13.173], [6.398, 7.084, 8.771], [9.821, 3.801, 12.197], [2.284, 2.736, 13.063], [10.816, 2.994, 16.112], [0.235, 4.47, 9.784], [8.573, 8.01, 10.486], [4.5, 4.608, 15.982], [0.813, 2.052, 11.049], [3.985, 4.706, 6.14], [2.343, 0.215, 12.145], [2.324, 1.796, 11.769], [5.349, 4.508, 5.214], [6.988, 3.467, 7.048], [8.916, 2.562, 10.105], [3.506, 2.085, 10.716], [10.188, 5.199, 8.453], [9.614, 4.097, 7.415], [2.375, 5.375, 12.14], [8.946, 6.193, 8.737], [3.477, 3.138, 6.378], [4.483, 6.296, 10.879], [4.702, 2.614, 8.46], [5.712, 5.317, 11.305], [7.987, 6.898, 14.967], [4.182, 3.269, 9.834], [4.295, 1.884, 7.076], [10.22, 3.279, 10.74], [2.595, 9.152, 6.03], [4.532, 5.652, 7.39], [8.241, 4.316, 5.082], [0.747, 9.041, 7.949], [1.621, 8.448, 13.35], [5.484, 1.708, 15.348], [4.263, 8.79, 12.928], [9.311, 6.766, 13.971], [8.18, 1.117, 6.044], [0.695, 7.567, 5.672], [9.844, 1.242, 8.053], [0.072, 10.287, 5.85], [0.232, 5.026, 5.201], [1.989, 6.909, 9.91], [2.716, 5.594, 5.615], [6.854, 4.629, 5.896], [5.634, 1.477, 6.263], [7.288, 1.22, 8.454], [5.67, 4.943, 12.886], [9.772, 1.103, 6.402], [9.608, 9.241, 10.864], [5.046, 8.304, 6.843], [3.22, 8.6, 8.573], [7.179, 5.873, 10.868], [7.769, 6.838, 9.688], [6.85, 6.189, 6.406], [1.665, 8.37, 9.205], [0.929, 5.877, 7.63], [10.278, 2.436, 5.603], [2.924, 5.808, 10.667], [7.044, 1.832, 6.958], [5.543, 9.991, 18.243], [3.935, 3.132, 21.844], [5.131, 8.984, 14.708], [2.687, 6.623, 23.43], [6.79, 4.878, 23.854], [8.013, 5.628, 18.397], [1.683, 10.126, 19.915], [1.54, 4.874, 23.856], [2.687, 3.126, 23.43], [10.252, 3.352, 14.653], [9.185, 3.125, 21.844], [4.388, 1.512, 16.487], [10.992, 4.335, 17.076], [10.598, 8.374, 22.326], [7.937, 3.126, 23.431], [2.923, 0.461, 18.574], [4.438, 1.805, 18.481], [1.542, 8.374, 23.85], [5.349, 8.378, 22.326], [6.464, 10.127, 22.04], [2.765, 6.176, 18.193], [2.757, 4.612, 16.972], [9.679, 2.083, 16.867], [1.542, 1.376, 23.853], [9.184, 6.629, 21.844], [8.045, 1.099, 20.002], [10.596, 6.869, 18.32], [4.484, 8.236, 18.288], [3.983, 4.879, 23.802], [6.949, 6.684, 19.787], [1.213, 6.622, 22.04], [8.584, 7.857, 16.164], [5.572, 1.456, 20.204], [8.395, 10.39, 17.739], [6.986, 9.942, 19.552], [2.884, 8.442, 19.481], [1.215, 3.126, 22.04], [3.933, 10.125, 21.842], [9.665, 9.738, 12.4], [10.6, 4.874, 22.327], [11.006, 5.086, 20.166], [6.163, 3.04, 18.287], [9.603, 1.298, 18.791], [8.154, 8.304, 19.276], [9.234, 1.379, 23.802], [2.686, 10.124, 23.427], [9.724, 8.58, 17.657], [1.76, 2.319, 16.216], [10.988, 1.287, 20.235], [10.6, 1.376, 22.326], [6.791, 1.376, 23.856], [7.935, 6.627, 23.429], [7.108, 2.979, 20.006], [3.984, 8.376, 23.801], [1.591, 6.813, 19.717], [3.983, 1.378, 23.795], [5.715, 8.326, 20.195], [9.231, 4.877, 23.799], [5.349, 4.877, 22.327], [6.299, 4.838, 20.334], [9.234, 8.377, 23.802], [9.183, 10.128, 21.845], [9.848, 4.968, 18.587], [6.463, 3.126, 22.042], [3.934, 6.626, 21.844], [6.792, 8.379, 23.853], [3.322, 3.37, 18.399], [1.211, 10.125, 22.04], [4.202, 8.429, 16.353], [5.351, 1.376, 22.324], [7.937, 10.126, 23.431], [6.463, 6.628, 22.039], [10.92, 10.21, 18.304], [10.172, 0.353, 14.832], [6.687, 7.754, 14.462], [8.268, 0.891, 15.68], [5.126, 2.562, 14.022], [11.016, 8.459, 20.272], [2.03, 0.105, 16.422], [2.1, 4.976, 14.999], [11.113, 8.789, 16.234], [7.11, 3.633, 13.938], [3.688, 4.212, 13.821], [0.535, 5.205, 13.502], [8.96, 3.24, 19.104], [5.668, 6.623, 18.218], [6.157, 0.21, 15.068], [6.287, 4.812, 17.098], [10.052, 1.583, 13.149], [8.134, 1.841, 13.68], [10.321, 8.751, 14.248], [7.52, 5.362, 15.354]]}, "run_times": ["melt and quench of 2 cells with the learned potential PET-MAD, 64 runs (164 atoms): 4,223 to 5,994 s each on 4 vCPUs (AMD EPYC).", "r²SCAN relaxation in VASP, 128 runs (164 atoms): 2,207 to 19,687 s each on 16 vCPUs (AMD EPYC, Intel Xeon).", "HSE06 single point in VASP, 4 runs (164 atoms): 1,446 to 2,193 s each on 16 vCPUs (AMD EPYC)."]}